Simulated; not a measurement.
{"material": "amorphous Si₆₃Al₃₇ oxynitride with 37% N", "nominal_atomic_percent": {"Al": 14.62, "N": 22.38, "O": 38.12, "Si": 24.88}, "how_its_cells_were_made": "The learned potential PET-MAD-S 1.6 cooled 6 melts of about 101 atoms (starting temperature 3900 to 4200 K) at 85 to 92 K/ps, with its pressure corrected to DFT's, to 45% of their starting temperature, and then to 300 K in a few ps. VASP, in r²SCAN+rVV10 without spin, then relaxed each glass's atoms and volume at 0 K. Springs kept the hot anions from pairing. So fast a quench leaves more disorder than a real glass has, and the composition may really crystallise or unmix.", "cell": "Number 3 of 6. One cell's values scatter about the glass's.", "atoms_in_the_cell": {"Al": 14, "N": 22, "O": 38, "Si": 25}, "structure": {"method": "A learned potential's quench, last relaxed in r²SCAN+rVV10 by our DFT code.", "cubic_cell_side_angstrom": 10.416, "positions_angstrom": {"Al": [[3.7, 5.65, 0.16], [2.7, 1.2, 4.34], [6.96, 4.57, 9.78], [1.49, 3.98, 10.09], [9.26, 3.65, 8.05], [9.08, 8.07, 6.12], [1.8, 0.53, 9.7], [4.21, 5.09, 2.76], [4.41, 3.2, 6.68], [6.15, 7.04, 9.34], [3.77, 9.1, 4.15], [3.05, 6.77, 5.21], [9.94, 5.56, 3.89], [5.57, 0.95, 5.59]], "N": [[7.51, 8.12, 5.15], [4.55, 9.1, 2.46], [2.77, 2.87, 5.93], [2.77, 9.6, 0.17], [5.98, 0.81, 9.54], [3.35, 6.94, 9.16], [6.08, 7.15, 7.47], [9.2, 8.15, 7.99], [0.49, 4.36, 5.08], [0.23, 2.61, 7.22], [6.71, 1.84, 1.61], [8.42, 3.45, 6.28], [7.84, 4.55, 1.03], [2.04, 6.19, 6.7], [5.32, 8.27, 10.4], [3.18, 5.23, 4.24], [3.98, 1.27, 1.35], [8.2, 5.75, 3.68], [6.64, 7.1, 2.31], [2.38, 2.7, 3.31], [8.1, 2.86, 9.45], [9.85, 5.48, 7.79]], "O": [[4.06, 0.29, 4.96], [9.74, 9.84, 6.36], [2.45, 10.4, 3.02], [5.72, 2.83, 5.52], [8.47, 0.31, 0.15], [8.26, 0.44, 8.1], [8.55, 0.56, 2.88], [0.24, 9.55, 4.07], [6.59, 4.4, 8.03], [10.16, 6.88, 10.3], [4.87, 1.53, 7.27], [4.36, 5.01, 7.13], [0.11, 10.14, 1.52], [1.57, 0.66, 5.79], [1.08, 7.81, 1.95], [4.12, 6.53, 1.69], [9.98, 1.68, 4.72], [7.68, 3.01, 3.83], [0.14, 5.44, 2.3], [2.7, 4.4, 8.89], [2.39, 8.14, 4.49], [5.44, 5.47, 10.04], [3.66, 4.03, 1.33], [9.06, 8.15, 2.81], [2.45, 1.43, 8.33], [1.85, 2.36, 0.41], [1.86, 5.54, 0.52], [6.57, 0.65, 4.28], [4.05, 9.5, 8.32], [7.79, 6.3, 9.42], [6.44, 5.18, 5.55], [6.02, 9.86, 6.78], [10.14, 6.8, 5.37], [9.68, 2.32, 1.37], [5.82, 4.59, 2.88], [0.35, 10.33, 8.94], [4.73, 7.91, 5.28], [10.2, 4.01, 9.93]], "Si": [[3.77, 8.53, 9.64], [7.28, 1.55, 3.16], [6.11, 8.22, 6.14], [7.78, 7.43, 3.56], [0.65, 6.45, 1.16], [2.23, 3.89, 4.57], [6.0, 5.52, 7.05], [1.74, 1.95, 7.0], [7.7, 1.19, 9.44], [9.28, 0.75, 1.47], [0.45, 5.72, 6.44], [3.01, 5.77, 8.0], [5.53, 1.24, 0.74], [9.54, 9.82, 8.09], [0.07, 8.9, 2.6], [5.19, 0.18, 8.12], [7.16, 5.34, 2.39], [5.25, 7.81, 1.64], [9.91, 2.98, 5.71], [8.96, 3.45, 0.47], [9.32, 6.71, 8.9], [3.37, 10.07, 1.71], [0.1, 0.23, 5.17], [7.14, 3.7, 5.22], [2.94, 2.6, 1.69]]}}, "density": {"method": "The volume that VASP's r²SCAN+rVV10 gave after the learned potential's quench.", "known_error": "It was 4% from the measured density (root mean square) in 45 oxide glasses and dense films.", "g_per_cm3": 2.93}, "thermal_conductivity": {"method": "Calculated by the harmonic theory of Allen and Feldman, in r²SCAN+rVV10 without spin, by our plane-wave PAW DFT code. That relaxed the cell's atoms again at its volume, to 0.003 eV/Å, and found its force constants by perturbation theory, at 500 eV and Γ. They were interpolated to 4×4×4 wavevectors, with the long-ranged forces of the Born charges. A mode's diffusivity sums its couplings to the others by the heat flux, and we gave that sum's delta function a Gaussian's standard deviation of 1.6 meV, which is four spacings of the lower half of the modes. The modes have Bose–Einstein statistics, and the structure is frozen at every temperature. Anharmonicity, the long free paths of sound waves, any electrons' heat and a film's interfaces are left out.", "known_error": "It usually reads low, and it failed its check on films. For about 55 bulk oxide glasses at room temperature, it gave a median 0.8 of the measured value, and 0.65 to 1.1 for eight in ten. About a quarter of those were measured as diffusivities, which we multiplied by our own heat capacities. For 19 oxide and nitride films the median was 0.8 too, but that range was 0.5 to 1.6, and it predicted the changes between one laboratory's films no better than assuming none. In–Zn and In–Ga–Zn oxides read 0.45 to 0.75, and no oxide of Hf or Zr could be checked. Other temperatures are nearly unchecked, and the cold values can be much lower still, as Si₃N₄'s was at 100 K.", "at_300_k_w_per_m_k": 1.25, "along_x_y_and_z_at_300_k_w_per_m_k": [1.19, 1.17, 1.4], "by_temperature_w_per_m_k": {"100 K": 0.501, "150 K": 0.778, "200 K": 0.986, "250 K": 1.14, "300 K": 1.25, "400 K": 1.41, "500 K": 1.5, "600 K": 1.56}}, "dielectric_response": {"method": "Perturbation theory in r²SCAN+rVV10 by our DFT code, on a shifted 2×2×2 mesh, with the ions' part from the harmonic modes at Γ. One soft mode can dominate that part in a cell.", "known_error": "These weren't themselves checked against measurements. In 356 oxide cells both constants were a median 2% above those of a method in VASP, whose static constant erred by about 25% against measured oxides. That one was 1.6 to 1.8 times too high for five of nine films with much La or Zr, and only 0.4 to 0.6 of the four highest measured constants, those of Nb₂O₅, SrTa₂O₆, LaLuO₃ and a bismuth borate.", "electronic_dielectric_constant": 3.14, "static_dielectric_constant": 7.94, "mean_born_charges_e": {"Al": 2.81, "N": -2.21, "O": -1.88, "Si": 3.23}}, "run_times": ["r²SCAN+rVV10 relaxation, perturbation theory with a field and Allen–Feldman sums in our DFT code (99 atoms): 372 s on 16 vCPUs (AMD EPYC)."]}